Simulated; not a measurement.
{"formula": "MgAu2Zn2", "space_group": "I4/mmm", "property": "electric field gradients and quadrupole couplings", "method": {"name": "r²SCAN", "program": "dft", "known_error": "These runs use's own PAW data, which differ from the ground state's."}, "notes": ["The gradients are for atoms at rest. Vzz is the tensor's principal value of largest size. A coupling is the size of eQVzz/h, for the isotope's tabulated quadrupole moment Q (Stone, IAEA, INDC(NDS)-0833, 2021).", "Spin–orbit coupling is left out, which can move the gradients at and beside Au. In our tests it moved some heavy elements' by next to nothing, and Bi's in Bi₂Se₃ by over half."], "caution": "Some of these results are doubtful; see the notes after them.", "structure": {"cell": {"a": 3.625, "c": 13.253}, "sites": [["Mg", "2a", 0, 0, 0], ["Au", "4e", 0, 0, 0.3971], ["Zn", "4d", 0, 0.5, 0.25]], "relaxed_in": "r²SCAN", "starting_structure": "a calculated one from the Alexandria database"}, "values": {"sites": {"Mg": {"Vzz_1e21_V_per_m2": 1.71, "asymmetry": 0.0, "isotope": "25Mg", "quadrupole_coupling_size_MHz": 8.21, "highest_NQR_line_MHz": 2.46}, "Au": {"Vzz_1e21_V_per_m2": -34.8, "asymmetry": 0.0, "Vzz_axis": "along c (towards a neighbouring Au)", "isotope": "197Au", "quadrupole_coupling_size_MHz": 461, "highest_NQR_line_MHz": 230}, "Zn": {"Vzz_1e21_V_per_m2": -0.84, "asymmetry": 0.0, "isotope": "67Zn", "quadrupole_coupling_size_MHz": 2.48, "highest_NQR_line_MHz": 0.744}}}, "ground_state": {"method": "r²SCAN", "program": "dft", "energy_above_hull_meV_per_atom": 36, "magnetic_order": "none"}, "notes_on_the_results": {"notes": ["By Löwdin's projections in the DFT code, Au's d orbitals hold 9.80 electrons, and dxy + dx²−y² − (dxz + dyz)/2 − dz² is +0.05, with z along the axis of Vzz. These counts move charge from anions to cations, so they compare only between sites with like neighbours, and to about 0.03 electron. A positive imbalance makes Vzz more positive, but uneven p orbitals, which aren't counted, often outweigh it.", "The gradient at Au is less sure than the known error says. Those of linear gold(I) were 11 to 38% too small, and those of square-planar gold(III) up to 1.9 mm/s off, most of all where the measured one is near zero.", "At Mg and Zn, a coarser mesh of k-points may change the gradient by up to a quarter, or by 0.04 × 10²¹ V/m² where it is small."]}, "run_times": {"this_property": ["r²SCAN single point with electric field gradients (5 atoms, 4,608 k-points): 36 s on 4 vCPUs (Intel Xeon).", "r²SCAN single point with electric field gradients on a coarser k-mesh as a check (5 atoms, 2,352 k-points): 26 s on 4 vCPUs (Intel Xeon).", "r²SCAN single point (5 atoms, 1,125 k-points): 13 s on 4 vCPUs (AMD EPYC).", "Together these used 5.0 vCPU-minutes."]}}